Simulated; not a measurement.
{"formula": "Ca4GaSn", "space_group": "C2/c", "property": "relaxed structure and formation energy", "method": {"name": "r²SCAN", "program": "dft", "known_error": "On alloys and other crystals with few anions or none in our tests, it missed measured formation enthalpies by 0.05 eV per atom and volumes by 1.5% on average. Its competing phases and elements may have used any of our builds. Put on one zero, their energies agreed within 0.13 meV per atom in nine of ten, but about one magnetic run in fifty ended in another state."}, "notes": ["A learned potential took the relaxation's first steps, and DFT finished it. No distortion of lower symmetry was looked for, except any that an order of spins or orbitals brings, so the crystal may be unstable against one.", "The values with spin–orbit coupling rest on a further run, with no atom moved. All the others leave it out.", "The hull is built from a list of measured and predicted phases of these elements, in the same method. Most of those were relaxed by a learned potential and then loosely by DFT, which in a few left the potential's cell as it was.", "The states at the Fermi level are averaged over about 0.1 eV.", "A label such as Ca1 counts that element's sites, in the structure's order.", "The formation energy is relative to fcc Ca, α-Ga and grey Sn.", "Our list of phases has no other structure of this formula, so none was compared.", "r²SCAN puts grey tin, the reference for Sn, about 0.1 eV per atom too far below white tin, the metal (against the real difference in Mehl et al., arXiv:2010.07168). So a metal's formation energy can be about 0.1 eV too high for each Sn atom, as our fit to measured intermetallics also finds, with a wide scatter. That changes its energy above the hull only where elemental Sn is a competing phase."], "values": {"formation_energy_eV_per_atom": -0.528, "energy_above_hull_meV_per_atom": 58, "cohesive_energy_eV_per_atom": 2.93, "band_gap_eV": 0.0, "states_at_fermi_level_per_eV_per_atom": 0.39, "unenhanced_sommerfeld_coefficient_mJ_per_K2_per_mol_of_atoms": 0.92, "density_g_per_cm3": 2.91, "volume_Å3_per_atom": 33.14, "magnetic_order": "none", "formation_energy_with_spin_orbit_eV_per_atom": -0.528, "band_gap_with_spin_orbit_eV": 0.0, "states_at_fermi_level_with_spin_orbit_per_eV_per_atom": 0.39, "dimensions_of_bonding": 3, "is_polar": false, "nearest_neighbours_Å": {"Ca–Ga": 3.06, "Ca–Sn": 3.26}, "neighbours": {"Ca1": "2 Ga at 3.06 and 3.18 Å, 2 Sn at 3.27 and 3.31 Å and 8 Ca at 3.56 to 4.04 Å", "Ca2": "2 Ga at 3.09 and 3.14 Å, 2 Sn at 3.26 and 3.38 Å and 8 Ca at 3.56 to 4.04 Å", "Ga": "8 Ca at 3.06 to 3.18 Å and 2 Ga at 3.33 Å", "Sn": "8 Ca at 3.26 to 3.38 Å"}, "lowest_mixture_of_other_formulas": [{"formula": "Ca2Sn", "space_group": "Pnma", "share_of_atoms": 0.37, "formation_energy_eV_per_atom": -0.766, "structure_is_from": "the Materials Project"}, {"formula": "Ca5Ga2Sn", "space_group": "I4/mcm", "share_of_atoms": 0.348, "formation_energy_eV_per_atom": -0.575, "structure_is_from": "Alexandria"}, {"formula": "Ca28Ga11", "space_group": "Imm2", "share_of_atoms": 0.283, "formation_energy_eV_per_atom": -0.362, "structure_is_from": "the Materials Project"}], "energy_above_that_mixture_meV_per_atom": 58}, "structure": {"cell": {"a": 9.783, "b": 14.162, "c": 6.63, "beta": 120.02}, "sites": [["Ca", "8f", 0.1225, 0.1716, 0.0795], ["Ca", "8f", 0.2041, 0.4426, 0.2791], ["Ga", "4e", 0, 0.0092, 0.25], ["Sn", "4e", 0, 0.6399, 0.25]], "relaxed_in": "r²SCAN", "before_relaxation": {"source": "a calculated one from the Alexandria database", "space_group": "C2/c", "cell": {"a": 9.789, "b": 14.16, "c": 6.652, "beta": 119.83}, "sites": [["Ca", "8f", 0.1223, 0.1718, 0.0796], ["Ca", "8f", 0.2043, 0.4408, 0.282], ["Ga", "4e", 0, 0.0086, 0.25], ["Sn", "4e", 0, 0.6394, 0.25]]}}, "notes_on_the_results": {"notes": ["No moments survive from a start with parallel spins."]}, "run_times": {"relaxation_and_ground_state": ["The learned potential PET-MAD, first guess at the structure, which DFT may not use (12 atoms): 14 s on 4 vCPUs (AMD EPYC).", "r²SCAN single point, 2 runs (12 atoms): 18 s (90 k-points, light settings) and 29 s (24 k-points, spin-polarised) on 4 vCPUs (AMD EPYC).", "r²SCAN single point, 2 runs (12 atoms): 13 s (90 k-points, spin-polarised, light settings) and 18 s (240 k-points) on 16 vCPUs (AMD EPYC).", "r²SCAN relaxation (12 atoms, 105 k-points, 5 steps): 17 s on 16 vCPUs (AMD EPYC).", "r²SCAN single point with band energies (12 atoms, 120 k-points, bands at 188 k-points): 33 s on 16 vCPUs (AMD EPYC).", "r²SCAN single point with density of states (12 atoms, 48 k-points, 384-point k-mesh for the density of states): 21 s on 16 vCPUs (AMD EPYC).", "r²SCAN+SOC single point with density of states (12 atoms, 48 k-points, 384-point k-mesh for the density of states): 51 s on 16 vCPUs (AMD EPYC).", "Together these used 45 vCPU-minutes."]}}